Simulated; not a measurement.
{"formula": "BeO", "space_group": "P6_3mc", "property": "sound speeds, the Debye temperature, and rough estimates of the thermal conductivity", "method": {"name": "Christoffel's equation for sound, starting from the crystal as relaxed in PBE", "program": "dft", "run_in": "PBE", "by_quantity": ["Debye temperature, longitudinal speed of sound, transverse speed of sound: PBE, from the elastic constants"], "in_general": "The elastic constants, from strained cells in the ground state's own method, give the speeds and the Debye temperature. Cahill's model gives the conductivity of a glass, and Slack's formula a rough one for the crystal, with no scattering calculated and the anharmonicity guessed from Poisson's ratio. In our test on 51 measured crystals, with r²SCAN's elastic constants, Slack's was typically off by a factor of 2.6, either way. The ground state's own program gives the stresses. Our own scripts fit the elastic constants to them, and apply the published formulas."}, "structure": {"cell": {"a": 2.712, "c": 4.404}, "sites": [["Be", "2b", "1/3", "2/3", 0], ["O", "2b", "1/3", "2/3", 0.3778]], "relaxed_in": "PBE", "starting_structure": "a measured one from the Crystallography Open Database"}, "values": {"longitudinal_sound_speed_of_a_polycrystal_in_km/s": 11.83, "shear_sound_speed_of_a_polycrystal_in_km/s": 7.21, "Debye_mean_of_the_sound_speeds_in_km/s": 7.95, "highest_sound_speed_in_any_direction_in_km/s": 12.49, "lowest_sound_speed_in_any_direction_in_km/s": 6.81, "acoustic_impedance_of_a_polycrystal_in_MRayl": 35.0, "Debye_temperature_from_the_elastic_constants_in_K": 1237, "least_lattice_thermal_conductivity_at_300_K_by_Cahill's_model_in_W/(m_K)": 1.94, "lattice_thermal_conductivity_at_300_K_by_Slack's_formula_in_W/(m_K)": 115.5}, "notes_on_the_results": {"notes": ["Sound, from the elastic constants by the DFT code's PBE: in a polycrystal 11.83 km/s lengthwise and 7.21 in shear, from a bulk modulus of 209 GPa, a shear modulus of 154 GPa and a density of 2.96 g/cm³. Its acoustic impedance is 35.0 MRayl.", "The three waves' speeds in km/s are 12.02, 7.25 and 6.81 along a; 12.49, 6.81 and 6.81 along c. Over all directions they range from 6.81 to 12.49.", "Debye temperature: 1237 K, from a mean speed of 7.95 km/s, which is over the single crystal's directions and weights the slowest waves most.", "Cahill's model gives 1.94 W/(m K) at 300 K for the conductivity that its lattice would have as a glass, which is roughly the least that it could have.", "Slack's formula gives 120 W/(m K) at 300 K, for 4 atoms in the primitive cell and a Grüneisen parameter of 1.30, which is only guessed from Poisson's ratio, 0.20. No scattering of phonons was calculated."]}, "run_times": {"this_calculation": ["PBE relaxation in a fixed cell for the elastic constants, 4 runs (4 atoms, 847 k-points): from 1 s (3 steps) to 4 s (4 steps) on 4 vCPUs (AMD EPYC), summing to 10 s."]}}